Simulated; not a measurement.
{"formula": "Ba2PdGa3Al4", "space_group": "P-4m2", "property": "electric field gradients and quadrupole couplings", "method": {"name": "r²SCAN", "program": "our DFT code", "known_error": "In our tests on 74 crystals, 83 quadrupole couplings of various elements lay typically 10% from the measured ones, and within 25% four times in five, though small ones can be far off."}, "notes": ["The gradients are for atoms at rest. Vzz is the tensor's principal value of largest size. A coupling is the size of eQVzz/h, for the isotope's tabulated quadrupole moment Q (Stone, IAEA, INDC(NDS)-0833, 2021). A site's number counts its element's sites in the structure's order.", "The gradient at Pd is what is left of large parts that cancel. In our repeats of gradients over 0.3 × 10²¹ V/m² that passed our other checks, our DFT code's and VASP's sizes differed by over a quarter at 3 of 36 sites of Pd and 12 of 55 of Pt."], "caution": "Some of these results are doubtful; see the notes after them.", "values": {"sites": {"Ba": {"Vzz_1e21_V_per_m2": -2.58, "asymmetry": 0.7, "isotope": "137Ba", "quadrupole_coupling_size_MHz": 14.7, "highest_NQR_line_MHz": 7.94}, "Pd": {"Vzz_1e21_V_per_m2": 1.21, "asymmetry": 0.0, "isotope": "105Pd", "quadrupole_coupling_size_MHz": 19.3, "highest_NQR_line_MHz": 5.78}, "Ga1": {"Vzz_1e21_V_per_m2": -6.04, "asymmetry": 0.0, "isotope": "69Ga", "quadrupole_coupling_size_MHz": 25.0, "highest_NQR_line_MHz": 12.5}, "Ga2": {"Vzz_1e21_V_per_m2": null}, "Al1": {"Vzz_1e21_V_per_m2": -1.69, "asymmetry": 0.0, "Vzz_axis": "along c", "isotope": "27Al", "quadrupole_coupling_size_MHz": 5.99, "highest_NQR_line_MHz": 1.8}, "Al2": {"Vzz_1e21_V_per_m2": -1.54, "asymmetry": 0.0, "Vzz_axis": "along c", "isotope": "27Al", "quadrupole_coupling_size_MHz": 5.46, "highest_NQR_line_MHz": 1.64}, "Al3": {"Vzz_1e21_V_per_m2": 0.76, "asymmetry": 0.2, "Vzz_axis": "along c (towards a neighbouring Ga)", "isotope": "27Al", "quadrupole_coupling_size_MHz": 2.68, "highest_NQR_line_MHz": 0.799}}}, "structure": {"cell": {"a": 4.51, "c": 10.982}, "sites": [["Ba", "2g", 0, 0.5, 0.2472], ["Pd", "1a", 0, 0, 0], ["Ga", "1b", 0.5, 0.5, 0], ["Ga", "2g", 0, 0.5, 0.6348], ["Al", "1c", 0.5, 0.5, 0.5], ["Al", "1d", 0, 0, 0.5], ["Al", "2g", 0, 0.5, 0.8849]], "relaxed_in": "r²SCAN", "starting_structure": "a calculated one from the Alexandria database"}, "ground_state": {"method": "r²SCAN", "program": "our DFT code", "energy_above_hull_meV_per_atom": 67, "magnetic_order": "none"}, "notes_on_the_results": {"notes": ["In 10²¹ V/m², Vzz comes out as −0.22 (asymmetry 0.32) at Ga2. That isn't given as a value, since it changes much with the k-points.", "By Löwdin's projections, Al1's p orbital along the axis of Vzz holds 0.72 electrons, and the two across it 0.61 each on average; Al2's p orbital along the axis of Vzz holds 0.70 electrons, and the two across it 0.61 each on average; Al3's p orbital along the axis of Vzz holds 0.65 electrons, and the two across it 0.69 each on average. These counts move charge from anions to cations, so they compare only between sites with like neighbours, and to about 0.03 electron. In our tests an imbalance of under 0.2 electron followed the gradient poorly.", "At Ba, Pd and Ga1, a coarser mesh of k-points may change the gradient by up to a quarter, or by 0.04 × 10²¹ V/m² where it is small."]}, "run_times": {"this_property": ["Our DFT code, r²SCAN single point with electric field gradients (10 atoms, 1,690 k-points): 14 s on 16 vCPUs (AMD EPYC).", "Our DFT code, r²SCAN single point with electric field gradients (10 atoms, 784 k-points): 75 s on 4 vCPUs (Intel Xeon).", "Our DFT code, r²SCAN single point (10 atoms, 384 k-points): 38 s on 4 vCPUs (Intel Xeon).", "Together these used 11 vCPU-minutes."]}}